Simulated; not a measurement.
{"formula": "Sr2Al2SiO7", "space_group": "P2_1", "property": "spin–orbit splittings at the band edges", "method": {"name": "r²SCAN with spin–orbit coupling", "program": "dft", "known_error": "In our tests on 11 semiconductors with no atom heavier than tellurium, r²SCAN's split-off energies were typically 5% under the measured ones (in Carrier and Wei, arXiv:cond-mat/0403409), while its gaps are usually too narrow, and its spin splittings have had only one test against measurement (Sakano et al., arXiv:1205.3005)."}, "notes": ["The bands, and so the gap, were made self-consistent with spin–orbit coupling, with no atom moved.", "Coordinates of k are in the reciprocal axes of the conventional cell.", "The remaining notes are on the crystal's structure and ground state.", "The gap in r²SCAN is typically 20 to 30% too narrow, by our tests."], "structure": {"cell": {"a": 5.268, "b": 7.836, "c": 7.846, "beta": 89.62}, "sites": [["Sr", "2a", 0.0042, 0, 0.0976], ["Sr", "2a", 0.0164, 0.6779, 0.4224], ["Al", "2a", 0.4669, 0.4763, 0.6074], ["Al", "2a", 0.499, 0.3344, 0.2466], ["Si", "2a", 0.4571, 0.1924, 0.8915], ["O", "2a", 0.2077, 0.9774, 0.388], ["O", "2a", 0.2392, 0.6932, 0.1045], ["O", "2a", 0.3141, 0.6655, 0.6788], ["O", "2a", 0.3186, 0.42, 0.4139], ["O", "2a", 0.3196, 0.2529, 0.0718], ["O", "2a", 0.3274, 0.0066, 0.8467], ["O", "2a", 0.3386, 0.3222, 0.7499]], "relaxed_in": "r²SCAN", "starting_structure": "a calculated one from the Materials Project"}, "values": {"r²SCAN_gap_without_the_coupling_eV": 4.96, "r²SCAN_gap_with_the_coupling_eV": 4.95, "valence_top_at": "near k = (0.5, 0, 0.17)", "conduction_bottom_at": "Γ", "valence_spin_splitting_meV": 12, "valence_spin_splitting_coefficient_α_eV_Å": 0.07, "conduction_spin_splitting_meV": 0, "conduction_spin_splitting_coefficient_α_eV_Å": "under 0.05"}, "measured": ["Measured on Sr2Al2SiO7 (tetragonal, P-421m): optical gap 5.72 eV (powder, host absorption edge, undoped, diffuse reflectance)."], "ground_state": {"method": "r²SCAN", "program": "dft", "energy_above_hull_meV_per_atom": 0, "magnetic_order": "none"}, "notes_on_the_results": {"notes": ["Without the coupling, neither edge is a threefold level that lies clear of the other bands, so no split-off energy is given.", "Spins at the valence edge: the band's two branches lie 12 meV apart. The edge lies 0.133 Å⁻¹ from the zone-boundary point k = (0.5, 0, 0), where time reversal makes them meet, and 3.7 meV higher than the band there. Near that point they part by 2αk, with a linear coefficient α of 0.07 eV Å roughly along [1 0 −1] and next to nothing across it. The spins keep mostly to one axis, roughly along [1 0 0]. Their component along it makes up 100% of their squared length, with each direction of k weighted by its splitting squared. Rashba's pattern makes up 36% of the spins' squared length, with the same weights.", "Spins at the conduction edge: the band's two branches lie within 1 meV of each other. Near Γ they have no splitting that is linear in k, or one with a coefficient under 0.05 eV Å."]}, "run_times": {"this_property": ["r²SCAN+SOC single point with band energies (24 atoms, 24 k-points, with a search for the band edges over many further k-points): 95 s on 16 vCPUs (AMD EPYC)."]}}